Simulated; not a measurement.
{"formula": "TlPbCuAs2S5", "space_group": "P-1", "property": "electric field gradients and quadrupole couplings", "method": {"name": "r²SCAN", "program": "dft", "known_error": "In our tests on 74 crystals, 83 quadrupole couplings of various elements lay typically 10% from the measured ones, and within 25% four times in five, though small ones can be far off."}, "notes": ["The gradients are for atoms at rest. Vzz is the tensor's principal value of largest size. A coupling is the size of eQVzz/h, for the isotope's tabulated quadrupole moment Q (Stone, IAEA, INDC(NDS)-0833, 2021). A site's number counts its element's sites in the structure's order.", "Spin–orbit coupling is left out, which can move the gradients at and beside Tl and Pb. In our tests it moved some heavy elements' by next to nothing, and Bi's in Bi₂Se₃ by over half.", "We haven't compared a gradient at Tl and Pb with measurement, so the known error doesn't cover it.", "The remaining notes are on the crystal's structure and ground state.", "r²SCAN puts Cu's and Ag's filled d levels too high, so such a compound's gap is typically 0.6 to 1.1 eV too narrow, and can close.", "With spin–orbit coupling a gap in r²SCAN is usually too narrow, so it needn't be nearer the real one than the gap without."], "caution": "Some of these results are doubtful; see the notes after them.", "values": {"sites": {"Tl": {"Vzz_1e21_V_per_m2": -11.2, "asymmetry": 0.94}, "Pb": {"Vzz_1e21_V_per_m2": -10.5, "asymmetry": 0.93}, "Cu": {"Vzz_1e21_V_per_m2": 7.38, "asymmetry": 0.26, "Vzz_axis": "at 87° to its shortest bond (to S)", "isotope": "63Cu", "quadrupole_coupling_size_MHz": 39.3, "highest_NQR_line_MHz": 19.9}, "As1": {"Vzz_1e21_V_per_m2": -18.7, "asymmetry": 0.37, "isotope": "75As", "quadrupole_coupling_size_MHz": 140, "highest_NQR_line_MHz": 71.8}, "As2": {"Vzz_1e21_V_per_m2": -18.7, "asymmetry": 0.4, "isotope": "75As", "quadrupole_coupling_size_MHz": 141, "highest_NQR_line_MHz": 72.3}, "S1": {"Vzz_1e21_V_per_m2": -16.9, "asymmetry": 0.35, "isotope": "33S", "quadrupole_coupling_size_MHz": 28.3, "highest_NQR_line_MHz": 14.4}, "S2": {"Vzz_1e21_V_per_m2": 14.1, "asymmetry": 0.13, "isotope": "33S", "quadrupole_coupling_size_MHz": 23.6, "highest_NQR_line_MHz": 11.9}, "S3": {"Vzz_1e21_V_per_m2": 14.1, "asymmetry": 0.32, "isotope": "33S", "quadrupole_coupling_size_MHz": 23.6, "highest_NQR_line_MHz": 12.0}, "S4": {"Vzz_1e21_V_per_m2": 14.4, "asymmetry": 0.25, "isotope": "33S", "quadrupole_coupling_size_MHz": 24.1, "highest_NQR_line_MHz": 12.2}, "S5": {"Vzz_1e21_V_per_m2": 13.2, "asymmetry": 0.19, "isotope": "33S", "quadrupole_coupling_size_MHz": 22.1, "highest_NQR_line_MHz": 11.1}}}, "structure": {"cell": {"a": 7.885, "b": 8.117, "c": 9.158, "alpha": 66.72, "beta": 74.06, "gamma": 64.85}, "sites": [["Tl", "2i", 0.208, 0.3418, 0.3783], ["Pb", "2i", 0.2486, 0.0448, 0.9124], ["Cu", "2i", 0.3809, 0.7833, 0.3793], ["As", "2i", 0.055, 0.8676, 0.6875], ["As", "2i", 0.4108, 0.4529, 0.8598], ["S", "2i", 0.1398, 0.6862, 0.9402], ["S", "2i", 0.1347, 0.8564, 0.2577], ["S", "2i", 0.321, 0.3994, 0.677], ["S", "2i", 0.3271, 0.9177, 0.5708], ["S", "2i", 0.375, 0.2053, 0.0801]], "relaxed_in": "r²SCAN", "starting_structure": "a calculated one from the Materials Project"}, "ground_state": {"method": "r²SCAN", "program": "dft", "energy_above_hull_meV_per_atom": 14, "magnetic_order": "none"}, "notes_on_the_results": {"notes": ["By Löwdin's projections, Cu's d orbitals hold 9.76 electrons, and dxy + dx²−y² − (dxz + dyz)/2 − dz² is −0.09, with z along the axis of Vzz. These counts move charge from anions to cations, so they compare only between sites with like neighbours, and to about 0.03 electron. A positive imbalance makes Vzz more positive, but uneven p orbitals, which aren't counted, often outweigh it.", "Where the asymmetry is near 1, Vzz's sign and axis say little."]}, "run_times": {"this_property": ["r²SCAN single point with electric field gradients (20 atoms, 80 k-points): 18 s on 16 vCPUs (Intel Xeon).", "r²SCAN single point (20 atoms, 80 k-points): 35 s on 16 vCPUs (Intel Xeon).", "Together these used 14 vCPU-minutes."]}}